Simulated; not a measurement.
{"formula": "Ba2HfO2S2", "space_group": "I4/mmm", "property": "Bader charges", "method": {"name": "r²SCAN, with Bader's analysis of the density", "program": "our DFT code", "known_error": "In our tests on over 100 crystals, our DFT code's and VASP's mean charges of an element differed by 0.01 e in the median, and by about 0.3 e at most, in perchlorates, where our DFT code's match a calculation with all the electrons."}, "notes": ["A Bader charge is not an oxidation state: in a salt it's usually smaller, and in an alloy it also counts how the atoms share the space.", "Our own script averages the atoms' charges, and gives any maximum of the density on a bond between two like atoms of a non-metal or metalloid to those atoms.", "The values leave out spin–orbit coupling.", "The remaining notes are on the crystal's structure and ground state.", "The gap in r²SCAN is typically 20 to 30% too narrow, by our tests.", "With spin–orbit coupling a gap in r²SCAN is usually too narrow, so it needn't be nearer the real one than the gap without."], "structure": {"cell": {"a": 4.314, "c": 15.804}, "sites": [["Ba", "4e", 0, 0, 0.3682], ["Hf", "2a", 0, 0, 0], ["O", "4c", 0, 0.5, 0], ["S", "4e", 0, 0, 0.1627]], "relaxed_in": "r²SCAN", "starting_structure": "a calculated one from the Alexandria database"}, "values": {"mean_charges_e": {"Ba": 1.49, "Hf": 2.53, "O": -1.41, "S": -1.35}, "mean_basin_volumes_Å3": {"Ba": 23.7, "Hf": 11.1, "O": 14.4, "S": 29.9}}, "ground_state": {"method": "r²SCAN", "program": "our DFT code", "energy_above_hull_meV_per_atom": 87, "magnetic_order": "none"}, "run_times": {"this_property": ["Our DFT code, r²SCAN single point with Bader charges (7 atoms, 243 k-points): 9 s on 4 vCPUs (AMD EPYC)."]}}